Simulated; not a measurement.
{"formula": "Zr2InN", "space_group": "R-3m", "property": "plasma frequency and Fermi velocity", "method": {"name": "r²SCAN", "program": "The DFT code and BoltzTraP2 26.3.1", "known_error": "In our tests on 28 metals, its plasma frequencies missed the measured ones by 13% in the median and were mostly too high, most of all in the magnets Fe and FeSn, at 1.7 and 2.6 times the measured."}, "notes": ["BoltzTraP2 interpolated the bands from 319 irreducible k-points. The sums over the Fermi surface are at 300 K, without spin–orbit coupling. The plasma frequency is Drude's, unscreened. All electrons are taken to have one mean free path λ, which isn't calculated. Correlations that make electrons heavier are left out."], "caution": "The crystal's structure or ground state is in some doubt; see the notes after the results.", "structure": {"cell": {"a": 3.283, "c": 22.471}, "sites": [["Zr", "6c", 0, 0, 0.2226], ["In", "3a", 0, 0, 0], ["N", "3b", 0, 0, 0.5]], "relaxed_in": "r²SCAN", "starting_structure": "a calculated one from the Alexandria database"}, "values": {"plasma_frequency_eV": 3.9, "rms_fermi_velocity_1e5_m_per_s": 5.02, "resistivity_times_mean_free_path_1e-16_ohm_m2": 17.7, "lowest_plasma_frequency_eV": 3.82, "highest_plasma_frequency_eV": 3.94, "resistivity_times_mean_free_path_along_best_axis_1e-16_ohm_m2": 17.5, "resistivity_times_mean_free_path_along_worst_axis_1e-16_ohm_m2": 17.8}, "ground_state": {"method": "r²SCAN", "program": "dft", "energy_above_hull_meV_per_atom": 37, "magnetic_order": "none"}, "notes_on_the_results": {"notes": ["The plasma frequency is 3.94 eV in the ab plane and 3.82 along c, with a root mean square of 3.90. On their own k-mesh, these sums have 0.40 states per eV and atom at the Fermi level.", "The resistivity times λ is 17.8 × 10⁻¹⁶ Ω m² in the ab plane and 17.5 along c, with a harmonic mean of 17.7.", "The remaining notes are on the crystal's structure and ground state.", "The crystal lies 37 meV per atom above another structure of this formula, one from the Materials Project in space group P6_3/mmc."]}, "run_times": {"this_property": ["r²SCAN single point with band energies, 3 runs (4 atoms, 722 k-points): from 12 s (bands at 132 k-points) to 15 s (bands at 320 k-points) on 4 vCPUs (AMD EPYC), summing to 39 s.", "BoltzTraP2, band interpolation and Boltzmann transport, 2 runs (4 atoms, 4 bands): 9 s (132 irreducible k-points) and 9 s (319 irreducible k-points) on 4 vCPUs (AMD EPYC).", "Together these used 3.8 vCPU-minutes."]}}